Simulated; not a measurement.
{"formula": "Mg2InGa", "space_group": "P4/mmm", "property": "plasma frequency and Fermi velocity", "method": {"name": "r²SCAN", "program": "The DFT code and BoltzTraP2 26.3.1", "known_error": "In our tests on 28 metals, its plasma frequencies missed the measured ones by 13% in the median and were mostly too high, most of all in the magnets Fe and FeSn, at 1.7 and 2.6 times the measured."}, "notes": ["BoltzTraP2 interpolated the bands from 231 irreducible k-points. The sums over the Fermi surface are at 300 K, without spin–orbit coupling. The plasma frequency is Drude's, unscreened. All electrons are taken to have one mean free path λ, which isn't calculated. Correlations that make electrons heavier are left out."], "structure": {"cell": {"a": 4.418, "c": 4.223}, "sites": [["Mg", "2e", 0, 0.5, 0.5], ["In", "1a", 0, 0, 0], ["Ga", "1c", 0.5, 0.5, 0]], "relaxed_in": "r²SCAN", "starting_structure": "a calculated one from the Alexandria database"}, "values": {"plasma_frequency_eV": 9.27, "rms_fermi_velocity_1e5_m_per_s": 14.3, "resistivity_times_mean_free_path_1e-16_ohm_m2": 8.49, "lowest_plasma_frequency_eV": 8.81, "highest_plasma_frequency_eV": 9.48, "resistivity_times_mean_free_path_along_best_axis_1e-16_ohm_m2": 8.28, "resistivity_times_mean_free_path_along_worst_axis_1e-16_ohm_m2": 8.95}, "ground_state": {"method": "r²SCAN", "program": "dft", "energy_above_hull_meV_per_atom": 41, "magnetic_order": "none"}, "notes_on_the_results": {"notes": ["The plasma frequency is 9.48 eV in the ab plane and 8.81 along c, with a root mean square of 9.27. On their own k-mesh, these sums have 0.33 states per eV and atom at the Fermi level.", "The resistivity times λ is 8.28 × 10⁻¹⁶ Ω m² in the ab plane and 8.95 along c, with a harmonic mean of 8.49."]}, "run_times": {"this_property": ["r²SCAN single point with band energies, 3 runs (4 atoms, 588 k-points): from 9 s (bands at 100 k-points) to 14 s (bands at 320 k-points) on 4 vCPUs (Intel Xeon), summing to 34 s.", "BoltzTraP2, band interpolation and Boltzmann transport, 2 runs (4 atoms, 6 bands): 8 s (100 irreducible k-points) and 8 s (231 irreducible k-points) on 4 vCPUs (AMD EPYC).", "Together these used 3.3 vCPU-minutes."]}}